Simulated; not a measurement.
{"formula": "La2CoGeO6", "space_group": "P2_1/c", "property": "electric field gradients and quadrupole couplings", "method": {"name": "r²SCAN+U (U = 2.3 eV on Co)", "program": "dft", "known_error": "In our tests on 74 crystals, none a known magnet or with a U, 83 quadrupole couplings lay typically 10% from the measured ones, but small ones can be far off, and in four salts with nearly degenerate d orbitals Fe's Mössbauer splittings were mostly 1.6 to 3 times too large."}, "notes": ["The gradients are for atoms at rest. Vzz is the tensor's principal value of largest size. A coupling is the size of eQVzz/h, for the isotope's tabulated quadrupole moment Q (Stone, IAEA, INDC(NDS)-0833, 2021). A site's number counts its element's sites in the structure's order.", "The remaining notes are on the crystal's structure and ground state.", "In our tests on oxides, the gap in r²SCAN with a U missed measured ones by 0.5 eV on average, and was about as often too wide as too narrow.", "r²SCAN+U can choose the wrong magnetic order, or give one to a crystal that really has none."], "caution": "The crystal's structure or ground state is in some doubt; see the notes after the results.", "values": {"sites": {"La": {"Vzz_1e21_V_per_m2": -11.0, "asymmetry": 0.26, "isotope": "139La", "quadrupole_coupling_size_MHz": 54.8, "highest_NQR_line_MHz": 11.7}, "Co": {"Vzz_1e21_V_per_m2": 10.2, "asymmetry": 0.16, "Vzz_axis": "at 51° to its shortest bond (to O)", "isotope": "59Co", "quadrupole_coupling_size_MHz": 104, "highest_NQR_line_MHz": 22.2}, "Ge": {"Vzz_1e21_V_per_m2": -0.58, "asymmetry": 0.35, "isotope": "73Ge", "quadrupole_coupling_size_MHz": 2.75, "highest_NQR_line_MHz": 0.454}, "O1": {"Vzz_1e21_V_per_m2": 6.62, "asymmetry": 0.22, "isotope": "17O", "quadrupole_coupling_size_MHz": 4.1, "highest_NQR_line_MHz": 1.22}, "O2": {"Vzz_1e21_V_per_m2": 6.58, "asymmetry": 0.12, "isotope": "17O", "quadrupole_coupling_size_MHz": 4.08, "highest_NQR_line_MHz": 1.22}, "O3": {"Vzz_1e21_V_per_m2": 6.69, "asymmetry": 0.15, "isotope": "17O", "quadrupole_coupling_size_MHz": 4.14, "highest_NQR_line_MHz": 1.24}}}, "structure": {"cell": {"a": 5.538, "b": 5.543, "c": 9.548, "beta": 125.14}, "sites": [["La", "4e", 0.2569, 0.0307, 0.7504], ["Co", "2a", 0, 0, 0], ["Ge", "2d", 0.5, 0, 0.5], ["O", "4e", 0.1887, 0.0123, 0.2625], ["O", "4e", 0.2722, 0.7087, 0.0386], ["O", "4e", 0.3344, 0.2307, 0.0404]], "relaxed_in": "r²SCAN+U (U = 2.3 eV on Co)", "starting_structure": "a calculated one from the Alexandria database"}, "ground_state": {"method": "r²SCAN+U", "program": "dft", "energy_above_hull_meV_per_atom": 0, "magnetic_order": "antiferromagnetic"}, "notes_on_the_results": {"notes": ["By Löwdin's projections, Co's d orbitals hold 7.23 electrons, and dxy + dx²−y² − (dxz + dyz)/2 − dz² is +0.38, with z along the axis of Vzz. These counts move charge from anions to cations, so they compare only between sites with like neighbours, and to about 0.03 electron. A positive imbalance makes Vzz more positive, but uneven p orbitals, which aren't counted, often outweigh it.", "The gradients are those of the magnetic state, whose order, uneven filling of the orbitals or slight distortion can give a site a gradient or an asymmetry that the structure's symmetry forbids. Where it makes a site's atoms differ, the largest is given. Vzz runs from −0.58 to −0.56 at Ge. An NQR line leaves out the hyperfine field of that order, which would split it.", "The remaining notes are on the crystal's structure and ground state.", "The electrons with a U may settle in several states, and this is the lowest that a search found in this cell."]}, "run_times": {"this_property": ["r²SCAN+U single point with electric field gradients (40 atoms, 96 k-points, spin-polarised): 3.6 min on 16 vCPUs (AMD EPYC).", "r²SCAN+U single point (40 atoms, 96 k-points, spin-polarised): 3.4 min on 16 vCPUs (AMD EPYC).", "Together these used 1.9 vCPU-hours."]}}